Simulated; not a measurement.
{"formula": "ScZrSe3", "space_group": "C2/m", "property": "relaxed structure and formation energy", "method": {"name": "r²SCAN", "program": "dft", "known_error": "On compounds other than oxides and halides in our tests, it missed measured formation enthalpies by 0.06 eV per atom and volumes by 1.6% on average. Its competing phases and elements may have used any of our builds. Put on one zero, their energies agreed within 0.13 meV per atom in nine of ten, but about one magnetic run in fifty ended in another state."}, "notes": ["A learned potential took the relaxation's first steps, and DFT finished it. No distortion of lower symmetry was looked for, except any that an order of spins or orbitals brings, so the crystal may be unstable against one.", "The hull is built from a list of measured and predicted phases of these elements, in the same method. Most of those were relaxed by a learned potential and then loosely by DFT, which in a few left the potential's cell as it was.", "In our tests the cohesive energies of 22 transition metals missed by 0.4 eV per atom on average, and a compound carries its elements' errors in proportion.", "The states at the Fermi level are averaged over about 0.1 eV.", "A label such as Se1 counts that element's sites, in the structure's order.", "Our list of phases has no other structure of this formula, so none was compared."], "structure": {"cell": {"a": 6.598, "b": 11.564, "c": 6.606, "beta": 109.55}, "sites": [["Sc", "4g", 0, 0.1651, 0], ["Zr", "4h", 0, 0.3412, 0.5], ["Se", "4i", 0.2465, 0, 0.2463], ["Se", "8j", 0.2486, 0.1682, 0.7488]], "relaxed_in": "r²SCAN", "before_relaxation": {"source": "a calculated one from the Alexandria database", "space_group": "C2/m", "cell": {"a": 6.605, "b": 11.553, "c": 6.626, "beta": 109.86}, "sites": [["Sc", "4g", 0, 0.1668, 0], ["Zr", "4h", 0, 0.3376, 0.5], ["Se", "4i", 0.2459, 0, 0.2471], ["Se", "8j", 0.249, 0.1643, 0.75]]}}, "values": {"formation_energy_eV_per_atom": -1.729, "energy_above_hull_meV_per_atom": 51, "cohesive_energy_eV_per_atom": 5.19, "band_gap_eV": 0.0, "states_at_fermi_level_per_eV_per_atom": 0.38, "unenhanced_sommerfeld_coefficient_mJ_per_K2_per_mol_of_atoms": 0.9, "density_g_per_cm3": 5.22, "volume_Å3_per_atom": 23.75, "magnetic_order": "none", "dimensions_of_bonding": 3, "is_polar": false, "nearest_neighbours_Å": {"Zr–Se": 2.67, "Sc–Se": 2.68}, "neighbours": {"Sc": "6 Se (2 at 2.68, 2 at 2.70 and 2 at 2.72 Å) [ScSe₆ octahedron]", "Zr": "6 Se (2 at 2.67, 2 at 2.70 and 2 at 2.75 Å) [ZrSe₆ octahedron]", "Se1": "2 Zr at 2.67 Å and 2 Sc at 2.68 Å", "Se2": "2 Sc at 2.70 and 2.72 Å and 2 Zr at 2.70 and 2.75 Å"}, "shortest_distances_of_other_pairs_Å": {"Zr–Zr": 3.67, "Sc–Zr": 3.81, "Sc–Sc": 3.82}, "lowest_mixture_of_other_formulas": [{"formula": "Sc2Se3", "space_group": "Fddd", "share_of_atoms": 0.5, "formation_energy_eV_per_atom": -1.97, "structure_is_from": "the Materials Project"}, {"formula": "Zr2Se3", "space_group": "Cc", "share_of_atoms": 0.5, "formation_energy_eV_per_atom": -1.59, "structure_is_by_analogy": true}], "energy_above_that_mixture_meV_per_atom": 51}, "notes_on_the_results": {"notes": ["Through its 6 Se, Sc shares edges with 3 Sc and 4 Zr, and corners with 4 Zr. Through its 6 Se, Zr shares edges with 4 Sc and 3 Zr, and corners with 4 Sc.", "The formation energy is relative to hcp Sc (ferromagnetic in r²SCAN, unlike the real metal; the moments lower that metal by about 40 meV per Sc atom), ω-Zr (lower in r²SCAN than its usual form) and trigonal Se.", "No lower state came from starting with parallel or opposed spins."]}, "run_times": {"relaxation_and_ground_state": ["The learned potential PET-MAD, first guess at the structure, which DFT may not use (10 atoms): 10 s on 4 vCPUs (AMD EPYC).", "r²SCAN single point, 3 runs (10 atoms): from 19 s (36 k-points, spin-polarised) to 20 s (135 k-points, light settings) on 4 vCPUs (Intel Xeon), summing to 58 s.", "r²SCAN single point, 9 runs: from 14 s (10 atoms, 135 k-points, spin-polarised, light settings) to 35 s (20 atoms, 80 k-points, spin-polarised, light settings) on 16 vCPUs, summing to 3.1 min.", "r²SCAN relaxation (10 atoms, 192 k-points, 6 steps): 16 s on 16 vCPUs (Intel Xeon).", "r²SCAN single point with band energies (10 atoms, 192 k-points, bands at 282 k-points): 20 s on 16 vCPUs (Intel Xeon).", "Together these used 63 vCPU-minutes."]}}